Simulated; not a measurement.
{"formula": "C26H26F2O2Ti", "space_group": "C2", "property": "orbital make-up of the electronic states", "method": {"name": "r²SCAN+rVV10, with Löwdin's projections of the states", "program": "our DFT code", "known_error": "In our tests on 61 crystals, our DFT code and VASP agreed within 0.05 eV on a centre and 1 point on a share nine times in ten, but another choice of orbitals often changes a share by 10 to 60% of itself, and typically moves a centre by 0.1 eV, or by 0.3 for an early metal's d and 0.7 for a metal's p."}, "notes": ["Our DFT code projects the states on free atoms' orbitals, made orthogonal by Löwdin's method, and our own script averages over energy, so counts and shares are approximate.", "A shell's centre is the mean energy of the middle 80% of its filled states, over all its element's atoms, and its marks are the means around their 10% and 90% points. Its count includes its share of the bonds, so a formally empty shell has one too.", "What a shell has below the lowest energy that is counted, as in the 2s bands of N, O and F, is left out, so its count can be short.", "Energies are from the valence-band top, and states are counted down to −12 eV. A shell may have gaps between its marks, so its centre is a mean and needn't be a level. Weight in a distant band can pull a mark far out, and the centre too.", "The shares of the highest filled and the lowest empty state are means over any states that are degenerate with them. Those within 0.3 eV can differ, since a flatter band nearby can outweigh that state.", "The rest of the states lies in shells that aren't named, such as most elements' outer s, or in no orbital, as between the atoms. Most metals' empty p shells aren't projected on, so their neighbours' counts and shares take in part of that weight.", "The remaining notes are on the crystal's structure and ground state.", "In a crystal of molecules, the gap in r²SCAN+rVV10 was typically 35 to 45% narrower than by G₀W₀ in our tests."], "values": {"filled_shells": {"Ti 3d": {"electrons_per_atom": 2.2, "centre_eV": -2.66, "lower_mark_eV": -5.3, "upper_mark_eV": -0.5}, "H 1s": {"electrons_per_atom": 0.7, "centre_eV": -5.72, "lower_mark_eV": -9.5, "upper_mark_eV": -3.0}, "C 2p": {"electrons_per_atom": 2.9, "centre_eV": -4.72, "lower_mark_eV": -8.9, "upper_mark_eV": -0.9}, "O 2p": {"electrons_per_atom": 4.2, "centre_eV": -4.57, "lower_mark_eV": -8.1, "upper_mark_eV": -1.1}, "F 2p": {"electrons_per_atom": 5.5, "centre_eV": -4.2, "lower_mark_eV": -5.3, "upper_mark_eV": -2.9}}, "shares_within_0.3_eV_of_the_valence_band_top_percent": {"C 2p": 73, "O 2p": 21, "H 1s": 3, "Ti 3d": 1, "the rest": 1}, "shares_within_0.3_eV_of_the_conduction_band_bottom_percent": {"Ti 3d": 76, "C 2p": 11, "F 2p": 11, "H 1s": 1, "the rest": 1}, "shares_of_the_highest_filled_state_percent": {"C 2p": 69, "O 2p": 25, "H 1s": 3, "Ti 3d": 1, "the rest": 1}, "shares_of_the_lowest_empty_state_percent": {"Ti 3d": 74, "C 2p": 12, "F 2p": 11, "H 1s": 1, "the rest": 2}}, "structure": {"cell": {"a": 20.609, "b": 5.613, "c": 8.891, "beta": 91.21}, "sites": [["Ti", "2a", 0, -0.0019, 0], ["H", "4c", 0.049, 0.5791, 0.8097], ["H", "4c", 0.0528, 0.0816, 0.5335], ["H", "4c", 0.0586, 0.2285, 0.2818], ["H", "4c", 0.068, 0.5332, 0.0702], ["H", "4c", 0.0866, 0.194, 0.7016], ["H", "4c", 0.0786, 0.6529, 0.4573], ["H", "4c", 0.1354, 0.9372, 0.1298], ["H", "4c", 0.1675, 0.3541, 0.4469], ["H", "4c", 0.1653, 0.3716, 0.0202], ["H", "4c", 0.1814, 1.0236, 0.8085], ["H", "4c", 0.2071, 0.5761, 0.1425], ["H", "4c", 0.236, 0.8917, 0.384], ["H", "4c", 0.2508, 0.4102, 0.0065], ["C", "4c", 0.0107, 0.7104, 0.804], ["C", "4c", 0.0134, 0.9323, 0.7297], ["C", "4c", 0.0466, 0.0489, 0.2472], ["C", "4c", 0.0518, 0.6858, 0.1327], ["C", "4c", 0.0699, 0.0306, 0.6464], ["C", "4c", 0.0871, 0.8942, 0.1659], ["C", "4c", 0.1207, 0.668, 0.532], ["C", "4c", 0.1247, 0.8557, 0.6343], ["C", "4c", 0.1705, 0.5007, 0.5263], ["C", "4c", 0.1789, 0.8754, 0.7305], ["C", "4c", 0.2101, 0.4053, 0.0835], ["C", "4c", 0.2245, 0.519, 0.6213], ["C", "4c", 0.2286, 0.7075, 0.7236], ["O", "4c", 0.2166, 0.2145, 0.188], ["F", "4c", 0.063, 0.2166, 0.9461]], "relaxed_in": "r²SCAN+rVV10", "starting_structure": "a measured one from the Crystallography Open Database"}, "ground_state": {"method": "r²SCAN+rVV10", "program": "our DFT code", "energy_above_hull_meV_per_atom": 191, "magnetic_order": "none"}, "run_times": {"this_property": ["Our DFT code, r²SCAN+rVV10 single point with density of states (57 atoms, 75 k-points, 700-point k-mesh for the density of states): 4.1 min on 16 vCPUs (AMD EPYC)."]}}